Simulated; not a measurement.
{"formula": "CsCaBiCl6", "space_group": "P312", "property": "band gap", "method": {"name": "HSE06, without phonons or spin–orbit coupling, but for the values that name the coupling", "program": "dft", "known_error": "In our tests on 56 compounds of Tl, Pb or Bi, HSE06 without spin–orbit coupling missed the measured gap by 0.5 eV on average, and was usually too wide."}, "notes": ["HSE06's band edges were sought on its k-mesh, at points where the ground state's bands lie at or near their edges, and where its own levels pointed to a narrower gap. So a place that symmetry doesn't fix is usually taken from those bands, and is only rough.", "The change that spin–orbit coupling makes to the gap is from HSE06 made self-consistent with it.", "In our tests on 16 gaps under 4 eV, HSE06 with the coupling was 0.2 eV narrower than measured on average, and it can be 1 eV narrower in an ionic crystal.", "Coordinates of k are in the reciprocal axes of the conventional cell."], "structure": {"cell": {"a": 7.129, "c": 7.372}, "sites": [["Cs", "1a", 0, 0, 0], ["Ca", "1d", "1/3", "2/3", 0.5], ["Bi", "1f", "2/3", "1/3", 0.5], ["Cl", "6l", 0.3794, 0.0011, 0.7122]], "relaxed_in": "r²SCAN+rVV10", "starting_structure": "a calculated one from the Alexandria database"}, "values": {"band_gap_eV": 5.09, "gap_type": "indirect, but nearly direct", "valence_top_at": "H", "conduction_bottom_at": "near k = (0.33, 0.33, 0.24)", "least_direct_gap_eV": 5.12, "least_direct_gap_at": "near k = (0.33, 0.33, 0.24)", "band_gap_with_spin_orbit_eV": 3.88, "least_direct_gap_with_spin_orbit_eV": 3.9}, "ground_state": {"method": "r²SCAN+rVV10", "program": "dft", "energy_above_hull_meV_per_atom": 38, "band_gap_eV": 4.52, "band_gap_with_spin_orbit_eV": 3.34, "magnetic_order": "none"}, "notes_on_the_results": {"notes": ["At their nearest, the two edges' k-points lie 0.22 Å⁻¹ apart."]}, "run_times": {"this_property": ["HSE06 single point with band energies, 2 runs (9 atoms): 15 s (12 k-points, bands at 2 k-points) and 29 s (3×3×3 k-mesh, bands at 5 k-points) on 16 vCPUs.", "HSE06+SOC single point with band energies (9 atoms, 12 k-points, bands at 2 k-points): 2.2 min on 16 vCPUs (Intel Xeon).", "Together these used 46 vCPU-minutes."]}}